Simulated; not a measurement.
{"fragment": "ScCl3", "formula": "ScCl3", "covered_by": "CH3CH(CH2)CH3*, 4 in the cell, or 3.4 a nm²", "abbreviations": {"CH3CH(CH2)CH3": "isobutyl, C4H9"}, "face": "Al₃Sc(111)", "about": "Part of a network of reactions for the thermal atomic layer deposition of Al3Sc on itself. The slab was cut from the crystal at rev-vdW-DF2's lattice (a = 4.094 Å), and is 7.3 Å thick, with its lowest 50% of atoms held and Al and Sc outermost. In rev-vdW-DF2 it had the lowest surface energy of 9 endings of 5 low-index faces that aren't polar, each in its smallest cell, at chemical potentials midway between those of the film's equilibria with its two neighbouring solids. In rev-vdW-DF2's tests of this slab with Cl, CO and an adatom, a finer k-mesh than the energies' moved an energy of adsorption by up to 0.03 eV (2.3%), a wider cell (where the site was the same) by 0.04 eV (2.8%), and more held layers by 0.11 eV (7.6%), where the percentages are of those energies' mean size.", "method": "Plane-wave PAW DFT in our DFT code. rev-vdW-DF2 made the structures and vibrations, from starts that learned potentials proposed, and r²SCAN+rVV10, optB88-vdW and RPBE are single points on those structures. optB88-vdW is close kin to rev-vdW-DF2, so their agreement shows little. RPBE has no dispersion, so it binds large fragments too weakly, to the slab and to each other. A star marks what is adsorbed. Energies are electronic, with no zero-point energy unless they say so. PET-MAD ran with D3 dispersion. The slab is Al48Sc16, with its lowest 32 atoms held, in a cell of 1.16 nm² by 27.5 Å, with a dipole correction. Its k-mesh is 2×2 shifted for structures and 3×3 shifted for energies, which are extrapolated from a Gaussian smearing of 0.2 eV. Each energy had a search for lower electronic states. rev-vdW-DF2's also tested for a magnet, and the other methods have spin only where it found one. In a bond or a structure the slab's atoms are marked (s) and the layer's (l), and z is from the slab's highest atom under the layer alone. Atoms count as bonded within 1.22 times the sum of their covalent radii plus 0.1 Å, and hollows of different stacking aren't told apart. Wavenumbers are with the slab held still, so by the reduced mass the stretch of a bond to one of its atoms is too low, by up to about half where that atom is much the lighter. The layer is held still too, so the stretch of a heavy atom's bond to one of its light atoms can be several times too low. The layer's copies are spectators, and whatever the equation names is added to them. Every structure has that same count, which stay whole on the slab but are arranged anew, and its energy is taken against the layer alone, as its own search arranged it, which needn't be the lowest way. What is added can squeeze the spectators into the rest of a small cell, which can cost more than on a wide face at this coverage. Only a metal atom that is added, bare or in a complex, may bond to spectators, and not if one of its ligands is their like. Any other bond to one counts as another species, and so as another step. Whether such a layer would form, or last at a process's temperature, isn't tested here.", "the_layer_alone_in_rev-vdW-DF2": {"copies_by_their_bonds": {"C to 1 Al and 1 Sc; H to 1 Sc": 4}}, "known_errors": ["Against 9 binding energies of H, O and small molecules on Ru, Rh and Ir, derived from measurements, the mean absolute error was 0.33 eV (29% of the mean size) in rev-vdW-DF2, 0.49 (43%) in r²SCAN+rVV10, 0.33 (29%) in optB88-vdW and 0.29 (25%) in RPBE. In rev-vdW-DF2, all of them were too strong. RPBE's error is mostly that of NH₃ and two alkanes, which it binds too weakly or not at all. In rev-vdW-DF2, 7 differences between them of over 0.2 eV (0.61 on average) were 25% off, and 100% had the right sign. So rev-vdW-DF2 missed our pass mark (0.2 eV and 25%, with differences under 50% off and 85% right in sign). Trends between faces are barely tested. No measured case had a halogen, a precursor or a large ligand, or was on Mo or a compound.", "In all 26 whole reactions that were checked against tabulated enthalpies (of metal halides, carbonyls and RuO₄), all four methods put the way from the gaseous precursor to the film too far uphill, by a mean 1.6 to 1.9 eV a molecule (47% to 57% of the mean size). Their spread doesn't show this error, and how it's shared among the steps is unknown.", "That check is of clean faces. Among spectators only two values were checked, water's binding among O on Ru and CO's barrier to burning among O on Rh (with 0.44 of a layer, against the measured 0.5), and the mean absolute error was 0.18 eV (20% of the mean size) in rev-vdW-DF2, 0.33 (37%) in r²SCAN+rVV10, 0.18 (21%) in optB88-vdW and 0.27 (30%) in RPBE. These are too few for a pass.", "A lower arrangement may exist. A fragment that is no step's reactant has seldom had such a start.", "Of 161 random states and tops on covered faces, a search twice as long from another seed found one lower by over 0.1 eV for 29 (18%), by 1.12 eV at most, and only a higher one for 25. It found one for 1 of the 2 that had none.", "In 14 random cases with no spin in the narrower cells, VASP's r²SCAN+rVV10 gave the saddles' heights over their two ends within 0.008 eV of this program's on average (1.0% of their mean size), and 0.04 eV at worst."], "search": "The learned potential PET-MAD relaxed 56 starts, and then 32 changes to the lowest. The starts brought the free molecule down onto the layer or into a hole in it, or took its poses from the clean face, so a lower form may lie behind a barrier. Another learned potential relaxed the lowest again. DFT relaxed 6 of the proposed structures.", "reaction": "ScCl3(g) → ScCl3*", "its_energy_eV": {"covered": {"rev-vdW-DF2": -1.3, "r²SCAN+rVV10": -1.52, "optB88-vdW": -1.46, "RPBE": 0.96, "range": "2.48 eV, 189% of their mean size (0.22 eV without RPBE)", "signs": "differ, but only by RPBE's"}, "clean": {"rev-vdW-DF2": -2.97, "r²SCAN+rVV10": -3.12, "optB88-vdW": -3.06, "RPBE": -1.82}}, "rise_from_the_clean_face_eV": {"rev-vdW-DF2": 1.68, "r²SCAN+rVV10": 1.6, "optB88-vdW": 1.6, "RPBE": 2.77, "range": "1.17 eV, 61% of their mean size (0.08 eV without RPBE)", "signs": "agree"}, "entrance": "PET-MAD pressed the molecule through the layer onto the slab and lifted it off in several ways, and DFT relaxed only the highest point of the lowest one or two, with the height of its centre held and springs that keep its bonds from stretching far, which can raise it. A point whose layer then moved by over 0.8 Å is passed over, so the easiest way in may be lower. It lay 6.6 Å from the slab, and at -0.21 eV against the free molecule in rev-vdW-DF2. So no clear barrier over the gas was seen, but the potential may hide one further in. The layer moved by up to 0.3 Å in that relaxation, so a point further in may lie higher.", "in_rev-vdW-DF2": {"bonded": "Sc to 3 Al; Cl to 1 Sc (×2)", "bonded_on_the_clean_face": "Sc to 3 Al; Cl to 1 Sc (×3)", "bonds_to_the_slab_Å": {"Sc1–Al(s)": [2.84, 2.91, 2.93], "Cl2–Sc(s)": [2.61], "Cl3–Sc(s)": [2.62]}, "own_bonds_Å": {"Sc1–Cl2": 2.48, "Sc1–Cl3": 2.49, "Sc1–Cl4": 2.33}, "bader_charge_e": -0.52, "bader_charges_e": {"Sc1": 1.6, "Cl2": -0.72, "Cl3": -0.72, "Cl4": -0.67}, "work_function_eV": {"the_layer_alone": 3.69, "with_it": 4.33}, "wavenumbers_cm-1": "53 86 91 100 114 121 153 159 188 265 296 383", "to_the_nearest_spectators_Å": ["Cl4–H(l) 2.56", "Cl2–H(l) 2.59", "Cl4–H(l) 2.60"], "structure_Å": "Sc1 0.00 0.00 1.97; Cl2 -2.35 0.69 2.34; Cl3 1.88 1.58 2.35; Cl4 0.33 -1.71 3.50; Al(s) -0.07 1.44 -0.48; Al(s) 1.45 -1.09 -0.31; Al(s) -1.38 -1.14 -0.36; Sc(s) -2.84 1.39 -0.13; Sc(s) 2.76 1.46 -0.11; H(l) -0.25 -4.11 4.17; H(l) -2.78 3.19 2.87; H(l) 2.74 -0.87 4.03"}, "run_times": ["a search for a fragment's layers with the learned potential PET-MAD (168 atoms): 5,638 s on 16 vCPUs (Intel Xeon).", "anneals by molecular dynamics, and relaxations with a learned potential, and not DFT (116 atoms): 102 s on one shared H100.", "relaxations with a learned potential, and not DFT, 2 runs (116 to 120 atoms): 1 to 2 s each on one shared H100.", "rev-vdW-DF2 relaxation of a slab in our DFT code, 11 runs (116 to 120 atoms): 73 to 384 s each on 16 vCPUs (AMD EPYC, Intel Xeon).", "rev-vdW-DF2 single point on a slab in our DFT code, with a search for lower electronic states, 6 runs (116 to 120 atoms): 19 to 555 s each on 16 vCPUs (AMD EPYC, Intel Xeon).", "a search for a fragment's poses with the learned potential PET-MAD (68 atoms): 501 s on 16 vCPUs (AMD EPYC).", "a search for a fragment's poses among spectators with the learned potential PET-MAD (120 atoms): 1,029 s on 16 vCPUs (Intel Xeon).", "r²SCAN+rVV10 single point on a slab in our DFT code, with a search for lower electronic states, 3 runs (116 to 120 atoms): 107 to 276 s each on 16 vCPUs (AMD EPYC, Intel Xeon).", "optB88-vdW single point on a slab in our DFT code, with a search for lower electronic states, 3 runs (116 to 120 atoms): 59 to 318 s each on 16 vCPUs (AMD EPYC, Intel Xeon).", "RPBE single point on a slab in our DFT code, with a search for lower electronic states, 3 runs (116 to 120 atoms): 28 to 40 s each on 16 vCPUs (AMD EPYC, Intel Xeon).", "rev-vdW-DF2 force constants of an adsorbate by finite differences in our DFT code (120 atoms): 248 s on 16 vCPUs (AMD EPYC).", "rev-vdW-DF2 relaxation with a molecule's height held in our DFT code, with the learned potential PET-MAD choosing the steps, 2 runs (120 atoms): 132 to 206 s each on 16 vCPUs (AMD EPYC).", "rev-vdW-DF2 single point on a slab in our DFT code, with a search for lower electronic states (120 atoms): 111 s on 32 vCPUs (AMD EPYC).", "r²SCAN+rVV10 single point on a slab in our DFT code, with a search for lower electronic states (120 atoms): 176 s on 32 vCPUs (AMD EPYC).", "optB88-vdW single point on a slab in our DFT code, with a search for lower electronic states (120 atoms): 134 s on 32 vCPUs (AMD EPYC).", "RPBE single point on a slab in our DFT code, with a search for lower electronic states (120 atoms): 86 s on 32 vCPUs (AMD EPYC)."]}